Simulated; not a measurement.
{"molecule": "HfF2(OH)", "what": "The cross section and rate for the ionisation of difluoro(hydroxo)hafnium by electrons, with its polarisability, in the gas", "formula": "HF2HfO", "ligands": {"OH": "hydroxo"}, "about": "Each species is calculated as one molecule in vacuum, in its lowest form found. Molecules are chosen to fill series, and some have never been made.", "series": ["The ions of MF2(OH), in the gas", "The ions of Hf(OH)X2, in the gas", "The ions of HfF2X, in the gas", "The ions of HfFₙ(OH), in the gas", "The ions of HfF₃₋ₙ(OH)ₙ, in the gas", "The ions of HfF2(OH)ₙ, in the gas"], "method": {"structure": "The lowest form found of the neutral, a doublet, from starts that the learned potential OrbMol-v2 proposed. It was relaxed in ωB97X-D3(BJ), in PySCF.", "cross_section": "The binary-encounter-Bethe (BEB) model of Kim and Rudd (Phys. Rev. A 50, 3954), a formula with no fitted constant, on the binding and kinetic energies of Hartree–Fock orbitals from PySCF 2.15.1. Those are in def2-TZVP. The level with the largest share (100%) of the orbital that ωB97X-D3(BJ)'s ion lacks is moved to ωB97M-V's vertical ionisation energy, as is any that lies above that, and the others keep Hartree–Fock's energies, which are often too deep. The rates depend strongly on those levels, so they're rougher than the peak. It's the total over all the ions that a collision gives, but leaves out excitation followed by autoionisation. Orbitals of like energies are listed together. Atoms beyond Ne have that basis uncontracted, and SBKJC core potentials, after Huo and Kim (Chem. Phys. Lett. 319, 576). Ionisation from those cores is left out.", "on_G₀W₀'s_levels": "The same sum, on ωB97X-D3(BJ)'s orbitals in that basis, with their binding energies from PySCF's G₀W₀ (density-fitted, by analytic continuation), and with no level moved. Each estimates a band of the photoelectron spectrum, without spin–orbit coupling, though beyond about 20 eV a real band often breaks up into satellites. Levels that DFT puts deeper than 40 eV only keep DFT's energies, and are marked so. A level's make-up is Löwdin's, in the free atoms' orbitals. Each spin has levels of its own, which only roughly stand for the ion's multiplets.", "dipole_and_polarisability": "ωB97M-V without its VV10 term, in PySCF, with all electrons in x2c-TZVPPall and diffuse functions. The polarisability is the electronic part alone, from the dipole in small static fields."}, "checks_against_measurements": ["On 1 measured peak cross section of a transition metal's compound, BEB on Hartree–Fock's levels is off by 0.30 Å² (2.0%), but that is too few to judge. BEB on G₀W₀'s levels is off by 9.7%.", "The rates, and the cross sections away from the peak, aren't checked.", "On 23 measured first photoelectron bands of transition metals' compounds (mostly closed shells), G₀W₀ is off by a mean of 0.25 eV (2.6%) and at most 0.7 eV, which passes the limit of 5% that was set beforehand. Their deeper levels aren't checked.", "On 16 measured polarisabilities (of hydrides, halides, three metallocenes and OsO4), ωB97M-V is off by a mean of 0.31 Å³ (3.6%), which passes the limit of 6% that was set beforehand, as do its trends. It had no case like this one, so this counts as unchecked."], "vertical_ionisation_energy_eV": {"ωB97M-V": 7.71, "PBE0-D3(BJ)": 7.82, "r²SCAN-D4": 7.87, "B2GP-PLYP-D3(BJ)": 7.75, "CCSD(T)": 7.71}, "Hartree–Fock_orbitals_[binding_eV,kinetic_eV,electrons]": [[8.1, 23.5, 1, "moved to the ionisation energy"], [14.3, 57.4, 4], [16.7, 80.6, 7], [17.0, 79.2, 1], [17.7, 79.8, 4], [19.4, 55.9, 2], [35.4, 74.6, 2], [40.2, 99.7, 2], [41.2, 102.2, 2], [44.7, 44.5, 1], [46.4, 44.6, 2], [46.7, 49.8, 3], [82.3, 33.1, 2], [559.5, 794.4, 2], [714.4, 1013.4, 4]], "BEB_cross_section_Å²": {"8 eV": 0.0416, "10 eV": 0.345, "12 eV": 0.613, "15 eV": 0.98, "20 eV": 2.09, "30 eV": 4.25, "50 eV": 6.3, "70 eV": 7.13, "100 eV": 7.4, "200 eV": 6.53, "500 eV": 4.19, "1000 eV": 2.64}, "its_peak": {"eV": 99, "Å²": 7.4}, "BEB_rate_coefficient_for_Maxwellian_electrons_m³_per_s": {"kT = 2 eV": {"value": 3.4e-16, "with_the_methods'_highest_and_lowest_ionisation_energies": [3.1e-16, 3.4e-16]}, "kT = 3 eV": {"value": 1.8e-15, "with_the_methods'_highest_and_lowest_ionisation_energies": [1.7e-15, 1.8e-15]}, "kT = 5 eV": {"value": 9.2e-15, "with_the_methods'_highest_and_lowest_ionisation_energies": [8.8e-15, 9.2e-15]}, "kT = 10 eV": {"value": 4.4e-14, "with_the_methods'_highest_and_lowest_ionisation_energies": [4.4e-14, 4.5e-14]}}, "on_G₀W₀'s_levels": {"G₀W₀_levels_[binding_eV,kinetic_eV,electrons,make-up]": [[7.6, 23.4, 1, "54% Hf 5d, 43% Hf 6s"], [12.8, 59.3, 4, "88% O 2p"], [14.7, 82.2, 6, "94% F 2p"], [14.9, 78.6, 2, "90% F 2p"], [15.6, 79.4, 4, "84% F 2p"], [17.8, 56.6, 2, "68% O 2p"], [30.8, 75.5, 2, "73% O 2s"], [34.9, 106.8, 2, "86% F 2s"], [35.5, 106.1, 2, "87% F 2s"], [41.4, 43.7, 2, "100% Hf 5p", "DFT's"], [42.1, 44.5, 4, "91% Hf 5p", "DFT's"], [73.9, 33.6, 2, "99% Hf 5s", "DFT's"], [523.2, 793.8, 2, "100% O 1s", "DFT's"], [673.0, 1012.9, 4, "100% F 1s", "DFT's"]], "BEB_cross_section_Å²": {"8 eV": 0.066, "10 eV": 0.383, "12 eV": 0.66, "15 eV": 1.23, "20 eV": 2.91, "30 eV": 5.36, "50 eV": 7.67, "70 eV": 8.53, "100 eV": 8.75, "200 eV": 7.58, "500 eV": 4.81, "1000 eV": 3.01}, "its_peak": {"eV": 94, "Å²": 8.76}, "BEB_rate_coefficient_for_Maxwellian_electrons_m³_per_s": {"kT = 2 eV": 4e-16, "kT = 3 eV": 2.3e-15, "kT = 5 eV": 1.2e-14, "kT = 10 eV": 5.6e-14}, "agreement": "Its first level, at 7.57 eV, is 2% below ωB97M-V's vertical ionisation energy without its spin–orbit shift. Its peak is 18% above that on Hartree–Fock's levels, and its rate at kT = 3 eV is 24% above theirs."}, "in_ωB97M-V": {"dipole_moment_D": 2.56, "mean_polarisability_Å³": 7.67}, "atoms_in_ωB97X-D3(BJ)_Å": "Hf 0.000 0.000 0.000; F 0.577 -1.822 -0.175; F 1.171 1.410 -0.572; O -1.721 0.408 0.732; H -2.578 0.612 1.093", "run_times": ["ωB97X-D3(BJ) relaxations of a neutral species, with its vibrations, and its single points in four functionals and with spin–orbit coupling, and its ions at that structure, its Hartree–Fock orbitals and its dipole in small fields, in PySCF (5 atoms): 341 s on 4 vCPUs (AMD EPYC).", "ωB97X-D3(BJ) single points of a neutral and its cation, with the neutral's Hartree–Fock orbitals and G0W0 levels, in PySCF (5 atoms): 28 s on 4 vCPUs (Intel Xeon)."]}